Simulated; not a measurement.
{"formula": "Ca8Rh2Ag", "space_group": "Cm", "property": "orbital make-up of the electronic states", "method": {"name": "r²SCAN, with Löwdin's projections of the states", "program": "our DFT code", "known_error": "In our tests on 61 crystals, our DFT code and VASP agreed within 0.05 eV on a centre and 1 point on a share nine times in ten, but another choice of orbitals often changes a share by 10 to 60% of itself, and typically moves a centre by 0.1 eV, or by 0.3 for an early metal's d and 0.7 for a metal's p."}, "notes": ["Our DFT code projects the states on free atoms' orbitals, made orthogonal by Löwdin's method, and our own script averages over energy, so counts and shares are approximate.", "A shell's centre is the mean energy of the middle 80% of its filled states, over all its element's atoms, and its marks are the means around their 10% and 90% points. Its count includes its share of the bonds, so a formally empty shell has one too.", "Energies are from the Fermi level, and states are counted down to −12 eV. A shell may have gaps between its marks, so its centre is a mean and needn't be a level. Weight in a distant band can pull a mark far out, and the centre too.", "Densities of states are of both spins, and are converged to about 5%, except beside narrow peaks and in dips. Those at the Fermi level are averaged over about 0.1 eV, so beside a steep edge they take in its tail.", "The rest of the states lies in shells that aren't named, such as most elements' outer s, or in no orbital, as between the atoms. Most metals' empty p shells aren't projected on, so their neighbours' counts and shares take in part of that weight.", "The empty d shell of Ca is projected on for the shares, and not for the counts.", "The d shell of Ca is wide enough to take in part of the neighbours' states, so its weight at the Fermi level can be too high."], "values": {"filled_shells": {"Rh 4d": {"electrons_per_atom": 9.1, "centre_eV": -1.83, "lower_mark_eV": -2.1, "upper_mark_eV": -1.5}, "Ag 4d": {"electrons_per_atom": 9.9, "centre_eV": -4.88, "lower_mark_eV": -5.0, "upper_mark_eV": -4.8}}, "states_at_the_fermi_level_per_eV_per_atom": 0.55, "mean_states_per_eV_per_atom_in_ranges_from_the_fermi_level": {"−1.5 to 0 eV": 0.52, "−0.3 to 0 eV": 0.66, "0 to 0.3 eV": 0.5, "0 to 1.5 eV": 0.81}, "shares_at_the_fermi_level_percent": {"Ca 3d": 56, "Rh 4d": 7, "the rest": 37}, "states_at_the_fermi_level_per_eV_per_atom_of_its_element": {"Ca 3d": 0.42, "Rh 4d": 0.2, "Ag 4d": 0.024}}, "structure": {"cell": {"a": 8.87, "b": 13.077, "c": 5.964, "beta": 105.22}, "sites": [["Ca", "2a", 0, 0, 0], ["Ca", "2a", 0.2461, 0, 0.588], ["Ca", "4b", 0.1192, 0.2659, 0.788], ["Ca", "4b", 0.3217, 0.3642, 0.3748], ["Ca", "4b", 0.4197, 0.1364, 0.1971], ["Rh", "4b", 0.1223, 0.1857, 0.2923], ["Ag", "2a", 0.6202, 0, 0.9174]], "relaxed_in": "r²SCAN", "starting_structure": "a calculated one from the Alexandria database"}, "ground_state": {"method": "r²SCAN", "program": "our DFT code", "energy_above_hull_meV_per_atom": 57, "magnetic_order": "none"}, "notes_on_the_results": {"notes": ["Within 1.5 eV of the Fermi level the density of states, per eV and atom and averaged over about 0.1 eV, is highest (1.30) at the upper end of that range. Within 1.5 eV of the Fermi level it is lowest (0.39) at −0.60 eV."]}, "run_times": {"this_property": ["Our DFT code, r²SCAN single point with density of states, 2 runs (11 atoms, 150 k-points, 972-point k-mesh for the density of states): 67 to 95 s each on 16 vCPUs (AMD EPYC).", "Of these, the runs added for the analysis of the shells (methods run: r²SCAN) used 25 vCPU-minutes.", "Of these, the runs added for the analysis of the Fermi level (methods run: r²SCAN) used 18 vCPU-minutes.", "A calculation may also rest on runs that weren't added for it."]}}